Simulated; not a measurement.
{"formula": "Y2TeS", "space_group": "R-3m", "property": "relaxed structure and formation energy", "method": {"name": "r²SCAN+rVV10", "program": "dft"}, "notes": ["A learned potential took the relaxation's first steps, and DFT finished it. No distortion of lower symmetry was looked for, except any that an order of spins or orbitals brings, so the crystal may be unstable against one.", "The values with spin–orbit coupling rest on a further run, with no atom moved. All the others leave it out.", "The hull is built from a list of measured and predicted phases of these elements, in the same method. Most of those were relaxed by a learned potential and then loosely by DFT, which in a few left the potential's cell as it was.", "In our tests the cohesive energies of 22 transition metals missed by 0.4 eV per atom on average, and a compound carries its elements' errors in proportion.", "The states at the Fermi level are averaged over about 0.1 eV.", "The formation energy is relative to hcp Y (ferromagnetic in r²SCAN+rVV10, unlike the real metal; the moments lower that metal by about 40 meV per Y atom), trigonal Te and orthorhombic S₈."], "values": {"formation_energy_eV_per_atom": -1.945, "energy_above_hull_meV_per_atom": 37, "cohesive_energy_eV_per_atom": 5.51, "band_gap_eV": 0.0, "states_at_fermi_level_per_eV_per_atom": 0.27, "unenhanced_sommerfeld_coefficient_mJ_per_K2_per_mol_of_atoms": 0.65, "density_g_per_cm3": 5.65, "volume_Å3_per_atom": 24.78, "magnetic_order": "none", "formation_energy_with_spin_orbit_eV_per_atom": -1.941, "band_gap_with_spin_orbit_eV": 0.0, "states_at_fermi_level_with_spin_orbit_per_eV_per_atom": 0.27, "dimensions_of_bonding": 3, "is_polar": false, "nearest_neighbours_Å": {"Y–S": 2.73, "Y–Te": 3.12}, "neighbours": {"Y": "3 S at 2.73 Å, 3 Te at 3.12 Å and 3 Y at 3.65 Å [YS₃Te₃ octahedron, angles 81 to 96°]", "Te": "6 Y at 3.12 Å", "S": "6 Y at 2.73 Å"}, "lowest_mixture_of_other_formulas": [{"formula": "Y4TeS3", "space_group": "P6_3/mmc", "share_of_atoms": 0.667, "formation_energy_eV_per_atom": -2.136, "structure_is_from": "Alexandria"}, {"formula": "YTe", "space_group": "P6_3/mmc", "share_of_atoms": 0.333, "formation_energy_eV_per_atom": -1.578, "structure_is_by_analogy": true}], "energy_above_that_mixture_meV_per_atom": 5}, "structure": {"cell": {"a": 4.073, "c": 20.692}, "sites": [["Y", "6c", 0, 0, 0.2341], ["Te", "3a", 0, 0, 0], ["S", "3b", 0, 0, 0.5]], "relaxed_in": "r²SCAN+rVV10", "before_relaxation": {"source": "a calculated one from the Alexandria database", "space_group": "R-3m", "cell": {"a": 4.098, "c": 20.816}, "sites": [["Y", "6c", 0, 0, 0.234], ["Te", "3a", 0, 0, 0], ["S", "3b", 0, 0, 0.5]]}}, "notes_on_the_results": {"notes": ["Through its 3 Te and 3 S, Y shares edges with 12 Y, and corners with 6 Y (Y–S/Te–Y 180°).", "The crystal lies 37 meV per atom above another structure of this formula, one built by analogy with a form of Y₂CTe, in space group P6_3/mmc. That structure has a formation energy of −1.982 eV per atom and 24.6 Å³ per atom, and is listed with 8 atoms in its primitive cell. On its own mesh of k-points, that structure's gap is zero in r²SCAN+rVV10.", "The YTe in the mixture lies 35 meV per atom below a measured form, which is in space group Fm-3m (COD 9008769).", "No lower state came from starting with parallel spins.", "It has no gap, as the valence and conduction bands overlap, by at least 0.46 eV.", "With spin–orbit coupling it has no gap, as the valence and conduction bands overlap by at least 0.45 eV. Without it there is none, as they overlap by at least 0.46 eV. The two overlaps come from different k-points, so a change in them needn't all be the coupling's."], "on_the_method": {"known_error": "On compounds with a large volume per atom in our tests, it missed measured formation enthalpies by 0.06 eV per atom and volumes by 1.7% on average. Its competing phases and elements may have used any of our builds. Put on one zero, their energies agreed within 0.13 meV per atom in nine of ten, but about one magnetic run in fifty ended in another state."}}, "run_times": {"relaxation_and_ground_state": ["The learned potential PET-MAD, first guess at the structure, which DFT may not use (4 atoms): 18 s on 4 vCPUs (AMD EPYC).", "r²SCAN+rVV10 single point, 4 runs (4 atoms): from 5 s (392 k-points, light settings) to 8 s (392 k-points, spin-polarised, light settings) on 4 vCPUs (Intel Xeon), summing to 28 s.", "r²SCAN+rVV10 relaxation (4 atoms, 400 k-points, 5 steps): 10 s on 4 vCPUs (Intel Xeon).", "r²SCAN+rVV10 relaxation (4 atoms, 2,048 k-points, 4 steps): 5 s on 16 vCPUs (AMD EPYC).", "r²SCAN+rVV10 single point with band energies, 3 runs (4 atoms, 500 k-points): from 7 s (bands at 19 k-points) to 10 s (bands at 213 k-points) on 4 vCPUs (Intel Xeon), summing to 26 s.", "r²SCAN+rVV10 single point with band energies (4 atoms, 500 k-points, bands at 740 k-points): 10 s on 16 vCPUs (Intel Xeon).", "r²SCAN+rVV10 single point with density of states (4 atoms, 1,372 k-points): 12 s on 4 vCPUs (Intel Xeon).", "r²SCAN+rVV10+SOC single point with density of states (4 atoms, 1,372 k-points): 10 s on 16 vCPUs (AMD EPYC).", "r²SCAN+rVV10+SOC single point with band energies (4 atoms, 1,372 k-points, bands at 10 k-points): 5 s on 16 vCPUs (AMD EPYC).", "Together these used 14 vCPU-minutes."]}}